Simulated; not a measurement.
{"formula": "DyAs", "space_group": "Fm-3m", "property": "band gap", "method": {"name": "HSE06, without phonons or spin–orbit coupling", "program": "our DFT code", "known_error": "In our tests HSE06 closed several narrow gaps, of up to 0.3 eV, and an optical one of 0.75 eV. A zero can also be false where the real crystal has a lower symmetry."}, "notes": ["The remaining notes are on the crystal's structure and ground state.", "Dy is calculated as trivalent, with its 4f electrons held in the core, so their moment and levels are left out. Its PAW file is pslibrary's, regenerated with an added f projector that was set by agreement with VASP."], "structure": {"cell": {"a": 5.803}, "sites": [["Dy", "4a", 0, 0, 0], ["As", "4b", 0.5, 0.5, 0.5]], "relaxed_in": "r²SCAN", "starting_structure": "a measured one from the Crystallography Open Database"}, "values": {"band_gap_eV": 0.0}, "ground_state": {"method": "r²SCAN", "program": "our DFT code", "energy_above_hull_meV_per_atom": 0, "band_gap_eV": 0.0, "magnetic_order_without_4f_moments": "none"}, "run_times": {"this_property": ["Our DFT code, HSE06 single point with band energies (2 atoms, 7×7×7 k-mesh, bands at 1 k-point): 14 s on 16 vCPUs (AMD EPYC)."]}}